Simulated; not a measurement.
{"formula": "ZrNi5", "space_group": "F-43m", "property": "relaxed structure and ground state", "method": {"name": "HSEsol", "program": "dft", "in_general": "The crystal is relaxed with density functional theory in a plane-wave PAW code, using HSEsol, a hybrid of PBEsol with a quarter of exact exchange at short range, with spin. DFT starts from a learned potential's guess (PET-MAD or PET-OMat) where that lies near the starting structure, and from the starting structure too where the guess goes far. A few collinear magnetic orders are tried wherever a moment survives, and the relaxation keeps the starting symmetry unless such an order lowers it. All this is at 0 K, for perfectly ordered crystals, without zero-point energy, spin–orbit coupling, a Hubbard U or long-range dispersion forces. Here r²SCAN relaxes each crystal first and searches its magnetic orders. HSEsol then relaxes it again on a coarser k-mesh, and its energy is corrected to the usual mesh by the change that r²SCAN shows between the two. In HSE06, where we tested it, that leaves an error of about 2 meV per atom in an insulator, and up to 20 in a metal. Where both functionals give a crystal no moments and a gap of over 0.15 eV, and r²SCAN shows that the coarser mesh displaces its structure, that is corrected in the same way.", "caveats": ["Elemental Ni's magnetic order and energy are in doubt, since its d orbitals have several states. In our tests in HSE06, a ferromagnet of lower symmetry lay 0.05 eV per atom below the cubic one that was compared.", "In a magnetic alloy or element, HSEsol has several states of the d orbitals, and one of lower symmetry may lie below this one. In our tests in HSE06 one did in four of eight such metals, by 0.04 to 0.21 eV per atom.", "HSEsol keeps HSE06's screening length, which HSE06's authors chose partly by its agreement with 13 solids' measured band gaps."]}, "notes": ["In a magnetic alloy or element, HSEsol has several states of the d orbitals, and one of lower symmetry may lie below this one. In our tests in HSE06 one did in four of eight such metals, by 0.04 to 0.21 eV per atom.", "HSEsol began from r²SCAN's result, and ran on a coarser k-mesh. Its energy is corrected to the usual mesh by the change that r²SCAN shows between the two, which in a metal leaves it uncertain by 5 to 20 meV per atom.", "Elemental Ni's magnetic order and energy are in doubt, since its d orbitals have several states. In our tests in HSE06, a ferromagnet of lower symmetry lay 0.05 eV per atom below the cubic one that was compared."], "structure": {"cell": {"a": 6.61}, "sites": [["Zr", "4a", 0, 0, 0], ["Ni", "4c", 0.25, 0.25, 0.25], ["Ni", "16e", 0.6227, 0.6227, 0.6227]], "relaxed_in": "HSEsol", "starting_structure": "a calculated one from the Materials Project", "before_relaxation": {"space_group": "F-43m", "cell": {"a": 6.648}, "sites": [["Zr", "4a", 0, 0, 0], ["Ni", "4c", 0.25, 0.25, 0.25], ["Ni", "16e", 0.6235, 0.6235, 0.6235]]}}, "values": {"volume_Å3_per_atom": 12.03, "density_g_per_cm3": 8.85, "formation_energy_eV_per_atom": -0.334, "band_gap_eV": 0.0, "magnetic_order": "ferromagnetic", "net_spin_moment_μB_per_formula_unit": 2.03, "largest_atomic_spin_moment_μB": 0.97}, "notes_on_the_results": {"notes": ["Relaxed ZrNi₅: space group F-43m, 6 atoms in the primitive cell, 12.03 Å³ per atom, 8.85 g/cm³", "Neighbours: Zr has 16 Ni (12 at 2.75 and 4 at 2.86 Å). Ni1 has 12 Ni at 2.74 Å and 4 Zr at 2.86 Å. Ni2 has 9 Ni (3 at 2.29, 3 at 2.38 and 3 at 2.74 Å) and 3 Zr at 2.75 Å [icosahedron].", "Formation energy: −0.334 eV per atom, from ω-Zr (space group P6/mmm; HSEsol puts this form 12 meV per atom lower than hcp Zr) and ferromagnetic fcc Ni (space group Fm-3m).", "Magnetism: ferromagnetic, with a net moment of 2.03 μB per formula unit (μ₀M = 0.328 T). The moments within atomic spheres, whose radii are about 0.4 of each atom's shortest bond and so grow with it, are Zr −0.25, Ni1 0.97, Ni2 0.50 μB. This order is the lowest that a search in r²SCAN found from 11 collinear starts. In r²SCAN itself, the best order with opposed spins lies 66 meV per magnetic atom above parallel spins.", "r²SCAN had relaxed the crystal to 12.24 Å³ per atom.", "Band gap (HSEsol): none, so it is a metal."]}, "run_times": {"this_calculation": ["r²SCAN single point, 14 runs: from 4 s (6 atoms, 432 k-points, light settings) to 41 s (6 atoms, 11×11×11 k-mesh, spin-polarised) on 4 vCPUs (Intel Xeon), summing to 4.4 min.", "r²SCAN single point, 4 runs (12 atoms, spin-polarised): from 13 s (216 k-points, light settings) to 28 s (864 k-points) on 16 vCPUs, summing to 75 s.", "r²SCAN relaxation (6 atoms, 8×8×8 k-mesh, spin-polarised, 4 steps): 17 s on 4 vCPUs (Intel Xeon).", "r²SCAN relaxation, 2 runs (12 atoms, 256 k-points, spin-polarised, 4 steps): 18 to 55 s each on 16 vCPUs (Intel Xeon).", "r²SCAN single point, 3 runs (6 atoms, 432 k-points, spin-polarised, light settings): 39 to 84 s each on 4 vCPUs (Intel Xeon), summing to 3.3 min.", "HSEsol single point, 4 runs (spin-polarised): from 38 s (6 atoms, 6×6×6 k-mesh) to 9.3 min (12 atoms, 108 k-points) on 16 vCPUs, summing to 20 min.", "HSEsol single point, with its SCF unconverged (12 atoms, 108 k-points, spin-polarised): 72 s on 16 vCPUs (Intel Xeon).", "HSEsol relaxation (6 atoms, 6×6×6 k-mesh, spin-polarised, 5 steps): 5.1 min on 16 vCPUs (Intel Xeon).", "Together these used 8.3 vCPU-hours."]}}